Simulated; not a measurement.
{"series": "Defects on Al's site in AlN, at a charge of +2, as scatterers of heat", "what_changes": "the guest", "about": "These values are gathered from the members' own records, and the series may have further members that aren't given here. A pair of members is compared in the methods that have both. The methods disagree on it if two put it in opposite orders, each by more than any stated margin, and it's otherwise too close to tell if one is within that margin. Signs are counted likewise. A percentage is null where the mean size is within the margin. Agreement between methods doesn't show that they're right.", "quantities": [{"quantity": "the thermal resistivity that 1e20 defects per cm³ add at 300 K, in m K/kW", "methods_and_checks": ["Each value is from VASP's force constants in that method, our T-matrix for one defect, and phono3py's Boltzmann equation, with our own sum over the three lowest branches. HSE06 and PBEsol take part of their force constants from r²SCAN, so the three aren't independent. Scattering by free carriers is left out, and for dopants that give them the measured added resistivity is typically four times r²SCAN's. For other impurities r²SCAN's is typically off by a factor of 1.6, either way. Both missed our pass mark of 1.5. Defects nearly always lower the conductivity, so the tally of signs says little here."], "members": [{"member": "P", "r²SCAN": 0.965, "HSE06": 0.988, "PBEsol": 1.1}, {"member": "V", "r²SCAN": 1.86, "HSE06": 1.87, "PBEsol": 2.08}, {"member": "Mn", "r²SCAN": 2.39, "HSE06": 2.38, "PBEsol": 2.73}, {"member": "Fe", "note": "It's rough in r²SCAN, for a reason that its own record gives.", "r²SCAN": 5.67}, {"member": "Co", "r²SCAN": 2.82, "HSE06": 2.73, "PBEsol": 3.26}, {"member": "As", "r²SCAN": 2.77, "HSE06": 2.74, "PBEsol": 3.04}, {"member": "Sb", "r²SCAN": 5.2, "HSE06": 5.2, "PBEsol": 5.64}, {"member": "Ta", "r²SCAN": 7.02, "HSE06": 7.13, "PBEsol": 7.59}, {"member": "W", "note": "It's rough in every method, for a reason that its own record gives.", "r²SCAN": 8.31, "HSE06": 8.34, "PBEsol": 8.66}, {"member": "Re", "r²SCAN": 7.21, "HSE06": 7.34, "PBEsol": 8.0}, {"member": "Ir", "r²SCAN": 7.31, "HSE06": 7.48, "PBEsol": 8.12}, {"member": "Bi", "r²SCAN": 6.77, "HSE06": 6.82, "PBEsol": 7.21}], "agreement": {"all methods": {"on_each_member's_sign": {"agree": 11, "disagree": 0}, "on_each_pair's_order": {"agree": 54, "disagree": 1}}, "HSE06 against r²SCAN": {"on_each_member's_sign": {"agree": 11, "disagree": 0}, "on_each_pair's_order": {"agree": 54, "disagree": 1}, "mean_difference": 0.0357, "mean_absolute_difference_as_percent_of_the_mean_size": 1.2, "mean_absolute_difference_in_changes_between_members_as_percent_of_their_mean_size": 2.8}, "PBEsol against r²SCAN": {"on_each_member's_sign": {"agree": 11, "disagree": 0}, "on_each_pair's_order": {"agree": 55, "disagree": 0}, "mean_difference": 0.437, "mean_absolute_difference_as_percent_of_the_mean_size": 9.1, "mean_absolute_difference_in_changes_between_members_as_percent_of_their_mean_size": 8.0}}}, {"quantity": "the fall in the conductivity, as a mean over directions, at 300 K with 1e20 defects per cm³, in per cent", "methods_and_checks": ["Each value is from VASP's force constants in that method, our T-matrix for one defect, and phono3py's Boltzmann equation, with our own sum over the three lowest branches. HSE06 and PBEsol take part of their force constants from r²SCAN, so the three aren't independent. Scattering by free carriers is left out, and for dopants that give them the measured added resistivity is typically four times r²SCAN's. For other impurities r²SCAN's is typically off by a factor of 1.6, either way. Both missed our pass mark of 1.5. Defects nearly always lower the conductivity, so the tally of signs says little here."], "members": [{"member": "P", "r²SCAN": 24.6, "HSE06": 24.8, "PBEsol": 25.3}, {"member": "V", "r²SCAN": 38.7, "HSE06": 38.4, "PBEsol": 39.0}, {"member": "Mn", "r²SCAN": 44.8, "HSE06": 44.3, "PBEsol": 45.7}, {"member": "Fe", "note": "It's rough in r²SCAN, for a reason that its own record gives.", "r²SCAN": 65.8}, {"member": "Co", "r²SCAN": 48.9, "HSE06": 47.7, "PBEsol": 50.1}, {"member": "As", "r²SCAN": 48.4, "HSE06": 47.8, "PBEsol": 48.3}, {"member": "Sb", "r²SCAN": 63.8, "HSE06": 63.5, "PBEsol": 63.5}, {"member": "Ta", "r²SCAN": 70.4, "HSE06": 70.4, "PBEsol": 70.0}, {"member": "W", "note": "It's rough in every method, for a reason that its own record gives.", "r²SCAN": 73.8, "HSE06": 73.6, "PBEsol": 72.7}, {"member": "Re", "r²SCAN": 71.0, "HSE06": 71.1, "PBEsol": 71.1}, {"member": "Ir", "r²SCAN": 71.2, "HSE06": 71.4, "PBEsol": 71.5}, {"member": "Bi", "r²SCAN": 69.7, "HSE06": 69.5, "PBEsol": 69.0}], "agreement": {"margin": 1.0, "all methods": {"on_each_member's_sign": {"agree": 11, "disagree": 0}, "on_each_pair's_order": {"agree": 50, "disagree": 0, "too_close_to_tell": 5}}, "HSE06 against r²SCAN": {"on_each_member's_sign": {"agree": 11, "disagree": 0}, "on_each_pair's_order": {"agree": 50, "disagree": 0, "too_close_to_tell": 5}, "mean_difference": -0.255, "mean_absolute_difference_as_percent_of_the_mean_size": 0.6, "mean_absolute_difference_in_changes_between_members_as_percent_of_their_mean_size": 2.4}, "PBEsol against r²SCAN": {"on_each_member's_sign": {"agree": 11, "disagree": 0}, "on_each_pair's_order": {"agree": 50, "disagree": 0, "too_close_to_tell": 5}, "mean_difference": 0.0818, "mean_absolute_difference_as_percent_of_the_mean_size": 1.0, "mean_absolute_difference_in_changes_between_members_as_percent_of_their_mean_size": 4.4}}}, {"quantity": "the guest's mean stiffness against being moved alone, as a change in per cent from that of the atom that it replaces", "methods_and_checks": ["Each value is from VASP's force constants in that method, our T-matrix for one defect, and phono3py's Boltzmann equation, with our own sum over the three lowest branches. HSE06 and PBEsol take part of their force constants from r²SCAN, so the three aren't independent. Scattering by free carriers is left out, and for dopants that give them the measured added resistivity is typically four times r²SCAN's. For other impurities r²SCAN's is typically off by a factor of 1.6, either way. Both missed our pass mark of 1.5."], "members": [{"member": "P", "r²SCAN": 78.0, "HSE06": 87.0, "PBEsol": 81.0}, {"member": "V", "r²SCAN": 65.0, "HSE06": 71.0, "PBEsol": 67.0}, {"member": "Mn", "r²SCAN": 32.0, "HSE06": 31.0, "PBEsol": 33.0}, {"member": "Fe", "note": "It's rough in r²SCAN, for a reason that its own record gives.", "r²SCAN": 11.0}, {"member": "Co", "r²SCAN": 15.0, "HSE06": 23.0, "PBEsol": 14.0}, {"member": "As", "r²SCAN": 60.0, "HSE06": 68.0, "PBEsol": 59.0}, {"member": "Sb", "r²SCAN": 55.0, "HSE06": 64.0, "PBEsol": 55.0}, {"member": "Ta", "r²SCAN": 86.0, "HSE06": 92.0, "PBEsol": 90.0}, {"member": "W", "note": "It's rough in every method, for a reason that its own record gives.", "r²SCAN": 45.0, "HSE06": 54.0, "PBEsol": 50.0}, {"member": "Re", "r²SCAN": 44.0, "HSE06": 51.0, "PBEsol": 51.0}, {"member": "Ir", "r²SCAN": 19.0, "HSE06": 30.0, "PBEsol": 30.0}, {"member": "Bi", "r²SCAN": 35.0, "HSE06": 42.0, "PBEsol": 34.0}], "agreement": {"margin": 2.0, "all methods": {"on_each_member's_sign": {"agree": 11, "disagree": 0}, "on_each_pair's_order": {"agree": 52, "disagree": 0, "too_close_to_tell": 3}}, "HSE06 against r²SCAN": {"on_each_member's_sign": {"agree": 11, "disagree": 0}, "on_each_pair's_order": {"agree": 53, "disagree": 0, "too_close_to_tell": 2}, "mean_difference": 7.18, "mean_absolute_difference_as_percent_of_the_mean_size": 15.2, "mean_absolute_difference_in_changes_between_members_as_percent_of_their_mean_size": 11.5}, "PBEsol against r²SCAN": {"on_each_member's_sign": {"agree": 11, "disagree": 0}, "on_each_pair's_order": {"agree": 53, "disagree": 0, "too_close_to_tell": 2}, "mean_difference": 2.73, "mean_absolute_difference_as_percent_of_the_mean_size": 6.7, "mean_absolute_difference_in_changes_between_members_as_percent_of_their_mean_size": 16.0}}}]}